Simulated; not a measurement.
{"material": "amorphous SiO₂/largely crystalline HfO₂ with an oxide layer of 75% Ti and 25% Sr", "family": "dipole layers between amorphous silica and largely crystalline hafnia", "design": {"dopant": "Ti", "codopant": "Sr", "share": 25}, "added_cations_1e14_per_cm2": {"Sr": 1.81, "Ti": 5.44}, "method": "Learned potentials made this structure. NEP89 quenched the two films, and PET-MAD relaxed them, and then, with every mass set to 25 u, melted the middle of the stack at 5000 K, held it at 3200 K for 4.5 ps, cooled it to 1400 K in 9 ps and then to 100 K, and relaxed it. r²SCAN at 500 eV (PAW, Γ point, dipole correction) then relaxed it for up to 12 steps, towards 0.12 eV/Å. Atoms tagged 0 stayed where the potentials put them, and those tagged 2 moved as one body. The undoped stacks' and crystalline oxides' values were calculated beforehand in the DFT code, with the same PAW files. A threshold shift is the vacuum step of a blank, which is the same stack with a layer of HfO₂, less this stack's.", "check_against_measurements": "This method missed its check: for six elements, differences between mean shifts were 0.32 V off, where 0.25 was allowed and predicting no change gives 0.44. That supports a large change's direction, and not its size. The other quantities are unchecked. Measured with Sr alone, in other stacks: the most negative of five caps of unknown dose (Kirsch et al., Applied Physics Letters, 2008), whose shifts were 0.25 to 0.6 V in size (Sivasubramani et al., VLSI Symposium 2007). Measured with Ti alone, in other stacks: about +0.25 V for 1 nm of its oxide (Maeng et al., Applied Physics Letters 96, 082905, 2010).", "limits": "There is no silicon channel, gate metal or fixed charge, and the layer was put at the interface by hand. The potentials have no explicit long-range electrostatics. PET-MAD's energies favour large dipoles more than r²SCAN's do, so it probably exaggerates differences between layers. The slab's free faces can set its gap. The melt's height is fixed by an assumed volume for each oxide, which the added thickness mostly repeats.", "note": "This is one small glass. Its step scatters from glass to glass by 0.6 to 1.2 V, depending on the layer, so only the mean of many is a prediction. A state's shares are as the DFT code divides it among the atoms, and another division would give other shares.", "zero_of_the_shifts": "The blank only adds HfO₂ to HfO₂, which should shift nothing, yet its vacuum step lies 0.26 ± 0.05 V from that of the stack with no layer, for an unknown cause. So the zero of these shifts is unsure by about that much, and those from the blank were mostly more negative than the measured ones.", "threshold_shift_of_all_cells_V": {"mean": -0.443, "standard_error": 0.079, "cells": 128, "mean_from_the_stack_with_no_layer": -0.178}, "r2SCAN": {"vacuum_step_hafnia_less_silica_eV": 0.626, "slab_gap_eV": 2.489, "highest_filled_state_shares": {"O": 0.95, "Si": 0.0, "Hf": 0.03, "Sr": 0.0, "Ti": 0.01}, "lowest_empty_state_shares": {"O": 0.56, "Si": 0.44, "Hf": 0.0, "Sr": 0.0, "Ti": 0.0}, "threshold_shift_V": -1.625, "largest_force_left_eV_per_angstrom": 0.851, "dopants": {"Sr": {"effective_coordination_number": 4.66, "oxygen_bond_angstrom": 2.515, "share_of_its_oxygens_on_Si": 0.12, "share_of_its_oxygens_on_Hf": 0.5}, "Ti": {"effective_coordination_number": 4.36, "oxygen_bond_angstrom": 1.872, "share_of_its_oxygens_on_Si": 0.21, "share_of_its_oxygens_on_Hf": 0.62}}, "Si_O_Si_bridges": 44, "oxygens_on_one_Si": 7, "O_O_bonds": 0}, "structure_from_the_learned_potentials": {"cell_angstrom": [10.5, 10.5, 29.0], "elements": "O O Si Si Si Si O Si O O O Si O O O O O O O O Si Si Si Si O O O O O O O Si O O O O O O Si O Si O O O Si Si Si Si O O Si Si Si O O O Si O O O O O O Si Si Si O O O O O O Hf O O O Hf O Hf O O Hf Hf O Hf O O O O Hf O Hf Hf O O O O O O O O O O O O O O O O Hf O O Hf Hf O Hf O O O O Hf Hf Hf O Hf Hf Hf Hf O O O O O O Hf O O O O Hf Hf O O Hf O Sr O Ti O O O Sr Ti O O O Ti Ti O O O O O O Ti Ti", "tags": "0100001111100111010100100100001000100110110110111110111110110001001100001121112222212221222111221122212121111112122221121212122112112221121121211111111111111111111111", "positions_angstrom": [[1.488, 1.186, 6.991], [3.36, 1.379, 9.798], [5.208, 3.607, 6.335], [2.001, 6.512, 8.556], [0.108, 1.765, 7.685], [2.524, 10.424, 6.765], [9.189, 5.975, 11.8], [7.047, 10.312, 12.493], [2.57, 3.603, 10.42], [0.145, 3.085, 18.24], [3.772, 1.909, 14.805], [10.142, 4.735, 7.985], [2.964, 9.984, 8.284], [0.898, 7.49, 12.124], [4.772, 9.752, 10.358], [7.963, 10.006, 13.759], [0.076, 7.246, 5.191], [9.323, 7.725, 13.808], [6.92, 10.474, 6.204], [5.701, 9.471, 12.701], [5.449, 0.636, 6.537], [6.545, 5.991, 6.477], [3.678, 4.473, 11.231], [3.738, 6.014, 6.2], [5.057, 3.62, 7.951], [6.772, 1.345, 11.921], [7.717, 6.801, 5.721], [5.443, 2.107, 5.858], [2.614, 6.814, 5.367], [1.752, 9.341, 5.833], [2.273, 7.227, 9.948], [5.653, 4.68, 9.015], [9.348, 0.839, 7.176], [1.266, 7.563, 7.56], [3.487, 0.263, 12.639], [9.539, 5.99, 7.165], [3.376, 6.123, 7.785], [4.868, 4.963, 14.879], [9.436, 4.519, 11.062], [9.103, 8.836, 6.306], [4.269, 9.59, 11.955], [0.637, 1.881, 9.251], [10.342, 3.314, 7.205], [7.855, 1.373, 9.651], [7.28, 2.487, 10.833], [9.23, 7.217, 6.121], [1.958, 2.09, 10.298], [8.227, 8.612, 14.718], [4.605, 5.254, 10.09], [9.319, 4.546, 9.424], [0.721, 4.0, 13.351], [4.172, 0.146, 9.163], [2.376, 7.145, 11.558], [6.496, 3.566, 9.94], [8.402, 3.358, 11.565], [8.863, 1.832, 16.155], [10.18, 6.748, 12.892], [7.96, 9.428, 8.401], [10.316, 3.241, 14.418], [7.762, 9.594, 11.11], [6.523, 4.466, 5.909], [3.907, 4.44, 5.772], [3.986, 0.092, 6.018], [7.746, 10.303, 9.717], [1.427, 7.761, 5.943], [8.323, 10.082, 6.974], [4.644, 3.661, 12.237], [2.895, 5.689, 11.995], [5.176, 6.732, 6.01], [1.083, 5.178, 8.596], [6.45, 5.825, 8.127], [5.37, 0.556, 8.157], [7.446, 1.593, 19.745], [2.208, 2.916, 19.897], [7.495, 4.328, 21.986], [2.342, 8.246, 19.48], [5.838, 9.603, 18.391], [9.262, 8.254, 19.646], [7.495, 8.109, 23.365], [0.5, 6.862, 21.784], [3.995, 4.333, 21.996], [5.746, 5.444, 22.269], [3.993, 8.111, 23.371], [9.261, 0.8, 20.271], [5.745, 0.2, 22.278], [0.495, 4.332, 21.995], [9.245, 1.563, 23.758], [6.603, 3.298, 16.997], [2.244, 1.568, 23.765], [3.995, 2.864, 23.389], [5.745, 1.565, 23.756], [0.582, 7.157, 19.567], [7.487, 7.094, 19.618], [5.807, 8.232, 19.976], [2.245, 9.26, 23.802], [2.245, 4.012, 23.809], [9.424, 5.252, 16.357], [6.453, 2.72, 14.481], [9.241, 4.008, 23.807], [0.498, 9.586, 21.986], [3.987, 1.614, 21.802], [7.444, 8.348, 17.978], [2.244, 6.817, 23.749], [7.347, 5.648, 18.12], [7.494, 1.61, 21.8], [5.682, 0.536, 16.416], [0.311, 4.055, 11.762], [5.75, 5.679, 20.145], [9.322, 5.736, 20.035], [5.725, 4.278, 18.562], [4.539, 8.12, 17.836], [3.983, 6.862, 21.785], [0.348, 2.19, 16.114], [0.497, 8.11, 23.37], [5.747, 9.256, 23.797], [2.245, 0.206, 22.283], [7.495, 9.583, 21.979], [3.01, 9.706, 16.162], [0.409, 8.367, 17.835], [3.993, 9.587, 21.986], [1.931, 9.761, 18.023], [0.495, 2.863, 23.39], [3.93, 1.725, 19.655], [9.246, 6.813, 23.737], [0.51, 1.614, 19.632], [9.245, 5.444, 22.269], [2.245, 5.45, 22.274], [4.078, 7.069, 19.546], [5.724, 0.365, 20.115], [5.748, 4.01, 23.808], [8.119, 3.303, 19.168], [3.99, 0.2, 18.297], [5.743, 6.816, 23.736], [0.497, 1.615, 21.803], [7.495, 2.861, 23.386], [2.268, 5.702, 20.098], [5.672, 2.842, 19.937], [9.244, 9.253, 23.795], [2.051, 1.351, 17.189], [9.236, 4.665, 18.293], [9.246, 0.2, 22.279], [8.983, 9.173, 16.042], [7.493, 6.856, 21.782], [2.335, 4.283, 18.43], [1.916, 6.855, 15.827], [7.305, 5.273, 15.325], [2.095, 0.368, 20.001], [0.79, 5.606, 16.048], [2.232, 3.438, 13.44], [0.43, 5.599, 13.839], [4.036, 5.504, 18.182], [4.236, 7.421, 15.571], [7.042, 1.847, 16.053], [7.647, 0.307, 18.205], [1.164, 0.98, 14.642], [1.655, 4.008, 16.379], [3.724, 0.822, 16.376], [4.763, 3.411, 14.108], [4.011, 3.026, 18.062], [3.468, 8.198, 12.104], [1.449, 1.524, 11.705], [6.942, 7.7, 14.955], [0.699, 5.696, 18.107], [0.055, 0.261, 18.105], [9.145, 9.306, 17.887], [2.287, 1.49, 13.409]]}, "structure_after_r2SCAN": {"cell_angstrom": [10.5, 10.5, 29.0], "elements": "O O Si Si Si Si O Si O O O Si O O O O O O O O Si Si Si Si O O O O O O O Si O O O O O O Si O Si O O O Si Si Si Si O O Si Si Si O O O Si O O O O O O Si Si Si O O O O O O Hf O O O Hf O Hf O O Hf Hf O Hf O O O O Hf O Hf Hf O O O O O O O O O O O O O O O O Hf O O Hf Hf O Hf O O O O Hf Hf Hf O Hf Hf Hf Hf O O O O O O Hf O O O O Hf Hf O O Hf O Sr O Ti O O O Sr Ti O O O Ti Ti O O O O O O Ti Ti", "tags": "0100001111100111010100100100001000100110110110111110111110110001001100001121112222212221222111221122212121111112122221121212122112112221121121211111111111111111111111", "positions_angstrom": [[1.488, 1.186, 6.991], [3.371, 1.397, 9.763], [5.208, 3.607, 6.335], [2.001, 6.512, 8.556], [0.108, 1.765, 7.685], [2.524, 10.424, 6.765], [9.162, 6.026, 11.655], [7.018, 10.335, 12.466], [2.605, 3.623, 10.357], [0.208, 3.202, 17.855], [3.736, 1.987, 14.614], [10.142, 4.735, 7.985], [2.964, 9.984, 8.284], [0.885, 7.541, 12.002], [4.762, 9.724, 10.331], [7.975, 10.045, 13.687], [0.076, 7.246, 5.191], [9.3, 7.758, 13.65], [6.92, 10.474, 6.204], [5.671, 9.507, 12.703], [5.449, 0.636, 6.537], [6.545, 5.991, 6.477], [3.681, 4.49, 11.211], [3.738, 6.014, 6.2], [5.057, 3.62, 7.951], [6.738, 1.367, 11.89], [7.717, 6.801, 5.721], [5.443, 2.107, 5.858], [2.614, 6.814, 5.367], [1.752, 9.341, 5.833], [2.32, 7.26, 9.912], [5.653, 4.68, 9.015], [9.348, 0.839, 7.176], [1.266, 7.563, 7.56], [3.441, 0.273, 12.511], [9.539, 5.99, 7.165], [3.376, 6.123, 7.785], [4.886, 5.037, 14.879], [9.393, 4.548, 10.979], [9.103, 8.836, 6.306], [4.261, 9.588, 11.923], [0.64, 1.908, 9.223], [10.342, 3.314, 7.205], [7.878, 1.393, 9.644], [7.272, 2.502, 10.826], [9.23, 7.217, 6.121], [1.969, 2.123, 10.244], [8.229, 8.63, 14.592], [4.61, 5.28, 10.072], [9.254, 4.538, 9.353], [0.701, 4.03, 13.176], [4.172, 0.146, 9.163], [2.383, 7.167, 11.525], [6.496, 3.57, 9.917], [8.371, 3.411, 11.551], [8.895, 1.801, 15.892], [10.16, 6.791, 12.746], [7.96, 9.428, 8.401], [10.251, 3.241, 14.166], [7.708, 9.606, 11.084], [6.523, 4.466, 5.909], [3.907, 4.44, 5.772], [3.986, 0.092, 6.018], [7.736, 10.324, 9.706], [1.427, 7.761, 5.943], [8.323, 10.082, 6.974], [4.69, 3.706, 12.188], [2.879, 5.706, 11.946], [5.176, 6.732, 6.01], [1.083, 5.178, 8.596], [6.45, 5.825, 8.127], [5.37, 0.556, 8.157], [7.432, 1.872, 19.506], [2.153, 3.081, 19.613], [7.437, 4.497, 21.718], [2.332, 8.434, 19.286], [5.81, 9.795, 18.186], [9.328, 8.412, 19.413], [7.438, 8.278, 23.097], [0.442, 7.031, 21.515], [3.937, 4.502, 21.727], [5.688, 5.613, 22.001], [3.935, 8.281, 23.102], [9.17, 0.764, 19.966], [5.688, 0.369, 22.009], [0.437, 4.502, 21.727], [9.187, 1.732, 23.49], [6.942, 3.43, 17.085], [2.186, 1.737, 23.497], [3.937, 3.033, 23.121], [5.687, 1.734, 23.487], [0.599, 7.275, 19.355], [7.481, 7.292, 19.397], [5.764, 8.414, 19.76], [2.187, 9.429, 23.534], [2.187, 4.181, 23.54], [9.4, 5.311, 16.108], [6.416, 2.819, 14.513], [9.184, 4.177, 23.539], [0.44, 9.756, 21.717], [3.93, 1.784, 21.534], [7.483, 8.661, 17.865], [2.186, 6.986, 23.48], [7.36, 5.773, 17.982], [7.436, 1.779, 21.532], [5.614, 0.545, 16.101], [0.305, 4.096, 11.577], [5.658, 5.86, 19.852], [9.302, 5.958, 19.78], [5.593, 4.54, 18.24], [4.538, 8.311, 17.614], [3.925, 7.032, 21.516], [0.368, 2.295, 15.903], [0.439, 8.279, 23.102], [5.689, 9.425, 23.529], [2.187, 0.375, 22.015], [7.437, 9.752, 21.711], [2.969, 9.766, 15.965], [0.478, 8.46, 17.584], [3.935, 9.756, 21.717], [1.947, 9.944, 17.823], [0.437, 3.032, 23.122], [3.902, 1.921, 19.409], [9.188, 6.982, 23.469], [0.368, 1.802, 19.388], [9.187, 5.613, 22.001], [2.187, 5.619, 22.006], [4.045, 7.264, 19.312], [5.671, 0.581, 19.879], [5.69, 4.179, 23.54], [8.745, 3.344, 19.402], [3.951, 0.381, 18.073], [5.685, 6.985, 23.468], [0.439, 1.784, 21.534], [7.437, 3.03, 23.118], [2.224, 5.857, 19.824], [5.708, 3.106, 19.614], [9.186, 9.422, 23.527], [2.054, 1.467, 16.941], [9.226, 4.79, 18.098], [9.189, 0.369, 22.01], [9.036, 9.175, 15.873], [7.435, 7.025, 21.513], [2.272, 4.414, 18.141], [1.88, 6.975, 15.516], [7.369, 5.249, 15.009], [2.008, 0.58, 19.733], [0.754, 5.738, 15.824], [2.205, 3.485, 13.262], [0.393, 5.621, 13.65], [3.93, 5.719, 17.872], [4.227, 7.529, 15.383], [7.134, 1.837, 16.16], [7.365, 0.787, 17.818], [1.153, 0.998, 14.468], [1.662, 4.152, 16.059], [3.737, 0.859, 16.128], [4.795, 3.48, 14.075], [3.993, 3.206, 17.787], [3.485, 8.187, 12.106], [1.396, 1.542, 11.607], [6.947, 7.718, 14.808], [0.641, 5.811, 17.862], [0.029, 0.392, 17.832], [9.334, 9.368, 17.693], [2.274, 1.535, 13.28]]}, "run_times": ["melt and quench of 2 cells with the learned potential PET-MAD, 64 runs (166 atoms): 2,059 to 6,243 s each on 4 vCPUs (AMD EPYC, Intel Xeon).", "r²SCAN relaxation, 128 runs (166 atoms): 95 to 902 s each on 16 vCPUs (AMD EPYC, Intel Xeon).", "HSE06 single point, 4 runs (166 atoms): 474 to 616 s each on 16 vCPUs (AMD EPYC)."]}